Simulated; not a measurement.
{"material": "amorphous SiO₂/largely crystalline HfO₂ with an oxide layer of 75% Mo and 25% P", "family": "dipole layers between amorphous silica and largely crystalline hafnia", "design": {"dopant": "Mo", "codopant": "P", "share": 25}, "added_cations_1e14_per_cm2": {"Mo": 5.44, "P": 1.81}, "method": "Learned potentials made this structure. NEP89 quenched the two films, and PET-MAD relaxed them, and then, with every mass set to 25 u, melted the middle of the stack at 5000 K, held it at 3200 K for 4.5 ps, cooled it to 1400 K in 9 ps and then to 100 K, and relaxed it. r²SCAN at 500 eV (PAW, Γ point, dipole correction) then relaxed it for up to 12 steps, towards 0.12 eV/Å. Atoms tagged 0 stayed where the potentials put them, and those tagged 2 moved as one body. The undoped stacks' and crystalline oxides' values were calculated beforehand in the DFT code, with the same PAW files. A threshold shift is the vacuum step of a blank, which is the same stack with a layer of HfO₂, less this stack's. In trials with P alone, no chain of bonds joined the silica to the hafnia in 3 of 16 cells. The shift of such a cell is that of two separate faces with the oxide between them, and not of a bonded gate stack.", "check_against_measurements": "This method missed its check: for six elements, differences between mean shifts were 0.32 V off, where 0.25 was allowed and predicting no change gives 0.44. That supports a large change's direction, and not its size. The other quantities are unchecked. No measured shift was compared for Mo. No measured shift was compared for P.", "limits": "There is no silicon channel, gate metal or fixed charge, and the layer was put at the interface by hand. The potentials have no explicit long-range electrostatics. PET-MAD's energies favour large dipoles more than r²SCAN's do, so it probably exaggerates differences between layers. The slab's free faces can set its gap. The melt's height is fixed by an assumed volume for each oxide, which the added thickness mostly repeats.", "note": "This is one small glass. Its step scatters from glass to glass by 0.6 to 1.2 V, depending on the layer, so only the mean of many is a prediction. A state's shares are as the DFT code divides it among the atoms, and another division would give other shares.", "zero_of_the_shifts": "The blank only adds HfO₂ to HfO₂, which should shift nothing, yet its vacuum step lies 0.26 ± 0.05 V from that of the stack with no layer, for an unknown cause. So the zero of these shifts is unsure by about that much, and those from the blank were mostly more negative than the measured ones. This layer's mean shift is negative from the blank and positive from the stack with no layer, so the calculation doesn't show which way it moves a threshold.", "r2SCAN": {"vacuum_step_hafnia_less_silica_eV": 0.186, "slab_gap_eV": 1.076, "highest_filled_state_shares": {"Si": 0.0, "O": 0.95, "Hf": 0.05, "Mo": 0.0, "P": 0.0}, "lowest_empty_state_shares": {"Si": 0.01, "O": 0.4, "Hf": 0.01, "Mo": 0.58, "P": 0.01}, "threshold_shift_V": -1.694, "largest_force_left_eV_per_angstrom": 0.057, "dopants": {"Mo": {"effective_coordination_number": 3.9, "oxygen_bond_angstrom": 1.787, "share_of_its_oxygens_on_Si": 0.16, "share_of_its_oxygens_on_Hf": 0.36}, "P": {"effective_coordination_number": 3.85, "oxygen_bond_angstrom": 1.535, "share_of_its_oxygens_on_Si": 0.0, "share_of_its_oxygens_on_Hf": 0.38}}, "Si_O_Si_bridges": 46, "oxygens_on_one_Si": 4, "O_O_bonds": 0}, "structure_from_the_learned_potentials": {"cell_angstrom": [10.5, 10.5, 31.0], "elements": "Si O O O O O O Si O Si O O Si O Si Si O O O O O O O Si O Si Si Si O Si O O Si O Si O O O Si Si O O O O O O Si Si O O O O O O Si Si O O O O O Si Si O O O O Si O Si O Si O Hf Hf O Hf Hf Hf O O Hf Hf O O Hf Hf O Hf O O O O O O O Hf O Hf Hf O O O Hf O O O O O O Hf O O Hf O O O Hf O O O Hf O O O Hf O Hf O O O O O O O Hf Hf O Hf Hf O O O O O O O O Mo O O P O O O O Mo O O O O Mo O P O Mo O O Mo O O O Mo O O", "tags": "0001010101010001011001101010100111000001011010011110001100101100101111101222212122212212112121222111122122112211111112222221122111212121122121111111111111111111111111111111111", "positions_angstrom": [[4.192, 7.309, 6.37], [10.113, 2.678, 7.046], [5.676, 0.878, 5.248], [4.506, 4.462, 12.199], [7.445, 2.252, 6.754], [4.208, 7.119, 12.239], [2.158, 2.069, 6.525], [5.404, 8.173, 11.879], [2.629, 6.923, 6.143], [1.262, 2.82, 13.457], [1.363, 6.406, 8.471], [2.504, 5.5, 10.834], [7.486, 5.762, 8.705], [6.693, 7.176, 8.592], [5.198, 10.013, 6.068], [8.217, 0.347, 9.884], [8.448, 8.192, 6.504], [7.765, 5.665, 10.311], [9.147, 7.961, 11.375], [10.499, 6.681, 6.103], [5.989, 3.708, 5.381], [3.411, 2.821, 10.592], [1.065, 7.593, 10.587], [3.377, 1.341, 7.321], [0.77, 9.703, 11.981], [1.363, 6.176, 6.843], [0.221, 0.678, 11.691], [5.959, 2.256, 6.131], [2.576, 9.592, 16.32], [1.162, 3.162, 7.207], [6.44, 9.789, 7.089], [8.934, 5.71, 12.571], [1.231, 6.092, 10.039], [9.253, 0.389, 11.121], [8.837, 1.728, 7.351], [5.156, 6.067, 6.011], [8.263, 9.516, 8.907], [6.666, 4.734, 7.751], [5.213, 7.354, 9.208], [9.896, 4.582, 11.908], [4.788, 8.552, 5.464], [7.368, 0.962, 13.185], [4.866, 5.964, 9.979], [4.737, 2.256, 7.231], [6.78, 0.485, 10.638], [1.644, 3.34, 8.762], [6.424, 5.077, 6.157], [6.137, 0.558, 12.134], [3.93, 3.851, 18.15], [2.799, 2.604, 13.108], [8.913, 3.243, 11.991], [8.926, 6.031, 8.021], [8.643, 1.626, 8.959], [3.774, 10.405, 6.737], [4.001, 2.923, 12.083], [8.122, 6.697, 11.559], [4.245, 7.67, 7.968], [7.83, 5.786, 5.656], [5.207, 8.533, 10.301], [1.404, 4.589, 6.52], [4.877, 8.695, 15.823], [0.211, 8.196, 11.785], [8.938, 6.659, 6.511], [8.978, 0.225, 6.739], [0.31, 1.547, 13.068], [2.813, 1.052, 8.818], [10.48, 5.119, 10.49], [2.216, 2.2, 9.752], [1.055, 1.562, 10.646], [4.008, 5.753, 11.353], [6.771, 7.333, 12.14], [8.029, 9.513, 7.297], [4.661, 9.926, 18.165], [9.46, 1.549, 25.325], [4.212, 9.382, 24.224], [0.713, 7.943, 25.748], [5.961, 1.547, 25.325], [9.318, 3.145, 21.364], [9.46, 6.798, 25.324], [4.388, 5.053, 15.716], [2.462, 8.266, 23.931], [7.71, 9.385, 24.227], [2.461, 6.795, 25.321], [10.481, 1.56, 21.058], [0.707, 5.502, 25.69], [0.711, 4.132, 24.222], [9.388, 6.713, 21.658], [7.706, 5.505, 25.697], [2.425, 10.186, 21.31], [3.038, 8.866, 14.123], [7.712, 2.697, 25.751], [7.622, 9.439, 22.19], [5.961, 3.018, 23.936], [0.673, 9.709, 22.152], [7.712, 7.946, 25.752], [4.21, 7.943, 25.75], [7.709, 4.135, 24.225], [8.59, 6.823, 18.132], [8.756, 8.723, 18.594], [5.429, 1.237, 21.89], [4.428, 9.698, 22.123], [2.461, 3.015, 23.93], [4.209, 2.694, 25.75], [6.049, 8.492, 21.307], [7.706, 0.256, 25.7], [9.449, 0.296, 23.74], [3.486, 1.571, 21.543], [7.3, 6.868, 21.686], [0.713, 2.694, 25.749], [2.456, 0.291, 23.739], [2.622, 6.744, 21.707], [8.444, 2.986, 19.431], [0.719, 6.924, 22.18], [2.485, 3.443, 21.385], [9.371, 4.35, 17.022], [9.386, 8.396, 20.5], [1.473, 4.015, 17.472], [0.711, 9.382, 24.223], [9.459, 8.27, 23.936], [5.956, 0.294, 23.74], [0.707, 0.252, 25.692], [4.211, 4.132, 24.223], [2.457, 5.541, 23.738], [7.659, 4.205, 22.164], [4.262, 0.505, 14.911], [5.961, 6.795, 25.324], [5.955, 5.544, 23.738], [5.991, 5.231, 21.503], [7.974, 1.576, 21.708], [4.31, 4.096, 22.149], [4.211, 0.252, 25.695], [6.023, 0.123, 20.401], [5.962, 8.268, 23.936], [2.571, 5.219, 20.535], [9.448, 5.545, 23.739], [8.127, 5.048, 18.708], [9.347, 10.462, 21.483], [9.46, 3.019, 23.936], [2.461, 1.546, 25.322], [1.397, 0.066, 17.663], [4.21, 5.501, 25.694], [8.448, 0.154, 19.512], [1.173, 7.144, 15.906], [0.666, 3.877, 22.139], [9.09, 2.642, 15.009], [2.623, 1.827, 17.257], [0.174, 9.594, 15.027], [2.131, 2.8, 19.507], [7.149, 1.565, 19.504], [7.255, 9.312, 17.135], [2.691, 8.361, 20.669], [2.595, 3.07, 18.102], [6.585, 1.622, 17.919], [6.327, 5.206, 19.527], [1.14, 3.047, 15.045], [0.671, 4.176, 12.805], [1.273, 8.333, 14.718], [9.375, 5.185, 20.363], [6.459, 8.267, 19.328], [0.599, 7.462, 13.186], [1.959, 0.089, 19.449], [5.067, 5.119, 17.248], [6.735, 4.654, 16.997], [3.788, 9.674, 15.278], [10.395, 9.348, 17.795], [8.096, 2.607, 13.565], [5.941, 2.624, 20.457], [6.837, 3.646, 13.879], [5.674, 8.7, 17.648], [4.918, 6.854, 17.692], [5.147, 1.814, 12.235], [10.396, 1.693, 17.37], [0.049, 3.194, 16.527], [5.51, 9.63, 12.575], [4.755, 6.9, 21.646]]}, "structure_after_r2SCAN": {"cell_angstrom": [10.5, 10.5, 31.0], "elements": "Si O O O O O O Si O Si O O Si O Si Si O O O O O O O Si O Si Si Si O Si O O Si O Si O O O Si Si O O O O O O Si Si O O O O O O Si Si O O O O O Si Si O O O O Si O Si O Si O Hf Hf O Hf Hf Hf O O Hf Hf O O Hf Hf O Hf O O O O O O O Hf O Hf Hf O O O Hf O O O O O O Hf O O Hf O O O Hf O O O Hf O O O Hf O Hf O O O O O O O Hf Hf O Hf Hf O O O O O O O O Mo O O P O O O O Mo O O O O Mo O P O Mo O O Mo O O O Mo O O", "tags": "0001010101010001011001101010100111000001011010011110001100101100101111101222212122212212112121222111122122112211111112222221122111212121122121111111111111111111111111111111111", "positions_angstrom": [[4.192, 7.309, 6.37], [10.113, 2.678, 7.046], [5.676, 0.878, 5.248], [4.495, 4.435, 12.188], [7.445, 2.252, 6.754], [4.209, 7.101, 12.224], [2.158, 2.069, 6.525], [5.394, 8.166, 11.873], [2.629, 6.923, 6.143], [1.226, 2.811, 13.598], [1.363, 6.406, 8.471], [2.523, 5.467, 10.804], [7.486, 5.762, 8.705], [6.693, 7.176, 8.592], [5.198, 10.013, 6.068], [8.202, 0.351, 9.893], [8.448, 8.192, 6.504], [7.765, 5.648, 10.305], [9.15, 7.936, 11.34], [10.499, 6.681, 6.103], [5.989, 3.708, 5.381], [3.307, 2.769, 10.683], [1.087, 7.558, 10.653], [3.377, 1.341, 7.321], [0.734, 9.689, 11.997], [1.363, 6.176, 6.843], [0.194, 0.667, 11.708], [5.959, 2.256, 6.131], [2.237, 9.122, 16.556], [1.162, 3.162, 7.207], [6.44, 9.789, 7.089], [8.906, 5.699, 12.584], [1.233, 6.076, 10.054], [9.214, 0.392, 11.146], [8.837, 1.728, 7.351], [5.156, 6.067, 6.011], [8.263, 9.516, 8.907], [6.666, 4.734, 7.751], [5.213, 7.354, 9.208], [9.905, 4.574, 11.975], [4.788, 8.552, 5.464], [7.321, 0.952, 13.186], [4.878, 5.958, 9.974], [4.737, 2.256, 7.231], [6.752, 0.503, 10.633], [1.644, 3.34, 8.762], [6.424, 5.077, 6.157], [6.1, 0.554, 12.133], [3.721, 3.461, 18.525], [2.781, 2.646, 13.242], [8.919, 3.237, 12.049], [8.926, 6.031, 8.021], [8.643, 1.626, 8.959], [3.774, 10.405, 6.737], [3.937, 2.909, 12.153], [8.123, 6.684, 11.552], [4.245, 7.67, 7.968], [7.83, 5.786, 5.656], [5.193, 8.535, 10.294], [1.404, 4.589, 6.52], [4.615, 8.304, 16.155], [0.199, 8.173, 11.831], [8.938, 6.659, 6.511], [8.978, 0.225, 6.739], [0.324, 1.54, 13.074], [2.813, 1.052, 8.818], [10.499, 5.092, 10.544], [2.169, 2.174, 9.761], [0.981, 1.508, 10.59], [4.014, 5.734, 11.346], [6.77, 7.337, 12.113], [8.029, 9.513, 7.297], [4.271, 9.54, 18.476], [9.082, 1.258, 25.684], [3.834, 9.091, 24.583], [0.335, 7.652, 26.107], [5.583, 1.256, 25.684], [8.951, 2.837, 21.728], [9.082, 6.507, 25.682], [4.177, 4.589, 16.075], [2.084, 7.975, 24.29], [7.332, 9.094, 24.586], [2.083, 6.504, 25.68], [10.097, 1.252, 21.372], [0.329, 5.212, 26.049], [0.333, 3.841, 24.581], [9.021, 6.401, 22.034], [7.328, 5.214, 26.056], [2.048, 9.888, 21.658], [2.823, 8.385, 14.406], [7.334, 2.406, 26.11], [7.254, 9.138, 22.546], [5.583, 2.727, 24.294], [0.3, 9.42, 22.503], [7.334, 7.656, 26.11], [3.832, 7.653, 26.108], [7.331, 3.844, 24.584], [8.239, 6.518, 18.486], [8.472, 8.423, 18.933], [5.065, 0.92, 22.237], [4.051, 9.401, 22.481], [2.083, 2.724, 24.289], [3.831, 2.403, 26.108], [5.671, 8.19, 21.697], [7.328, -0.035, 26.058], [9.071, 0.005, 24.099], [3.116, 1.271, 21.88], [6.928, 6.572, 22.056], [0.335, 2.403, 26.108], [2.078, 0.0, 24.098], [2.242, 6.44, 22.073], [8.095, 2.659, 19.771], [0.344, 6.631, 22.567], [2.123, 3.146, 21.734], [9.202, 4.009, 17.32], [9.038, 8.081, 20.85], [1.319, 3.646, 17.721], [0.333, 9.091, 24.582], [9.081, 7.979, 24.295], [5.578, 0.004, 24.098], [0.329, -0.038, 26.051], [3.833, 3.842, 24.581], [2.079, 5.25, 24.097], [7.286, 3.907, 22.513], [3.91, 0.076, 15.187], [5.583, 6.504, 25.683], [5.577, 5.253, 24.096], [5.633, 4.937, 21.855], [7.599, 1.27, 22.05], [3.941, 3.809, 22.494], [3.833, -0.038, 26.054], [5.653, -0.198, 20.755], [5.584, 7.977, 24.295], [2.173, 4.922, 20.889], [9.07, 5.254, 24.097], [7.852, 4.714, 19.049], [8.974, 10.152, 21.839], [9.082, 2.728, 24.295], [2.083, 1.255, 25.681], [1.15, -0.296, 17.96], [3.832, 5.211, 26.053], [8.07, -0.185, 19.858], [0.602, 6.841, 16.008], [0.303, 3.556, 22.495], [9.006, 2.569, 15.059], [2.444, 1.431, 17.625], [-0.057, 9.436, 15.22], [1.833, 2.492, 19.823], [6.789, 1.25, 19.85], [6.931, 8.968, 17.517], [2.304, 8.062, 21.036], [2.386, 2.69, 18.444], [6.226, 1.287, 18.266], [6.056, 4.863, 19.861], [1.029, 2.952, 15.186], [0.649, 4.172, 12.914], [0.971, 8.104, 14.953], [9.038, 4.871, 20.732], [6.062, 7.917, 19.711], [0.466, 7.442, 13.246], [1.601, -0.228, 19.765], [4.861, 4.714, 17.602], [6.534, 4.266, 17.337], [3.519, 9.22, 15.568], [10.099, 9.051, 18.092], [8.054, 2.591, 13.592], [5.564, 2.293, 20.789], [6.805, 3.652, 13.873], [5.357, 8.335, 18.035], [4.674, 6.458, 17.984], [5.076, 1.78, 12.266], [10.268, 1.388, 17.418], [-0.092, 2.952, 16.697], [5.481, 9.623, 12.57], [4.384, 6.594, 21.991]]}, "run_times": ["melt and quench of 2 cells with the learned potential PET-MAD, 64 runs (175 atoms): 2,249 to 5,786 s each on 4 vCPUs (AMD EPYC, Intel Xeon).", "r²SCAN relaxation, 127 runs (175 atoms): 171 to 1,363 s each on 16 vCPUs (AMD EPYC, Intel Xeon).", "HSE06 single point, 3 runs (175 atoms): 626 to 751 s each on 16 vCPUs (AMD EPYC).", "r²SCAN relaxation (175 atoms): 1,046 s on 16 vCPUs (Intel Xeon)."]}